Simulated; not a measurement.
{"formula": "Ca2FeIrO6", "space_group": "P2_1/c", "property": "Bader charges", "method": {"name": "r²SCAN+U (U = 2.5 eV on Fe), with Bader's analysis of the density", "program": "our DFT code", "known_error": "In our tests on over 100 crystals, our DFT code's and VASP's mean charges of an element differed by 0.01 e in the median, and by about 0.3 e at most, in perchlorates, where our DFT code's match a calculation with all the electrons."}, "notes": ["A Bader charge is not an oxidation state: in a salt it's usually smaller, and in an alloy it also counts how the atoms share the space.", "Our own script averages the atoms' charges, and gives any maximum of the density on a bond between two like atoms of a non-metal or metalloid to those atoms.", "The values leave out spin–orbit coupling.", "The remaining notes are on the crystal's structure and ground state.", "The magnetic orders were compared without spin–orbit coupling, which is strong on Ir, and can change which is lowest.", "r²SCAN+U can choose the wrong magnetic order, or give one to a crystal that really has none."], "caution": "The crystal's structure or ground state is in some doubt; see the notes after the results.", "values": {"mean_charges_e": {"Ca": 1.61, "Fe": 1.92, "Ir": 2.02, "O": -1.19}, "mean_basin_volumes_Å3": {"Ca": 11.2, "Fe": 7.4, "Ir": 11.1, "O": 12.1}}, "structure": {"cell": {"a": 5.367, "b": 5.506, "c": 9.41, "beta": 125.14}, "sites": [["Ca", "4e", 0.2594, 0.0543, 0.7477], ["Fe", "2a", 0, 0, 0], ["Ir", "2d", 0.5, 0, 0.5], ["O", "4e", 0.1614, 0.0254, 0.2498], ["O", "4e", 0.2492, 0.7035, 0.0475], ["O", "4e", 0.3536, 0.2107, 0.045]], "relaxed_in": "r²SCAN+U (U = 2.5 eV on Fe)", "starting_structure": "a calculated one from the Materials Project"}, "ground_state": {"method": "r²SCAN+U", "program": "our DFT code", "energy_above_hull_meV_per_atom": 3, "magnetic_order": "antiferromagnetic"}, "notes_on_the_results": {"notes": ["The remaining notes are on the crystal's structure and ground state.", "In its magnetic order, a distortion shifts atoms by up to 0.03 Å, which is averaged out in the structure that is given.", "The ground state's band edges weren't searched for again with spin–orbit coupling, so its gap with that may be too wide.", "The crystal has moments on Ir, which has no U, and in our tests on such compounds so narrow a gap in r²SCAN+U was typically a seventh of HSE06's."]}, "run_times": {"this_property": ["Our DFT code, r²SCAN+U single point with Bader charges (40 atoms, 240 k-points, spin-polarised): 3.1 min on 32 vCPUs (AMD EPYC)."]}}